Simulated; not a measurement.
{"formula": "ScHf2Co4Si4", "space_group": "Immm", "property": "magnetic ground state among collinear orders", "method": {"name": "r²SCAN", "program": "dft", "known_error": "On metals of V to Ni other than oxides and halides in our tests, it told rightly whether a magnet has a net moment or is an antiferromagnet in 82 of 96, made strong magnets' net moments 14% too large on average, and gave moments to 13 of 22 that have no magnetic order. Its competing phases and elements may have used any of our builds. Put on one zero, their energies agreed within 0.13 meV per atom in nine of ten, but about one magnetic run in fifty ended in another state."}, "notes": ["The moments are spins alone, and a site's is that within a sphere whose radius is about 0.4 of its atom's shortest bond.", "The values with spin–orbit coupling rest on a further run, with no atom moved and the spins started along c. All the others leave it out.", "Moments that are too large can reverse the polarisation's sign, as they do in iron.", "r²SCAN puts the magnetic metals Cr, Fe and Co too low in energy beside many of their compounds, so one that has been made can seem unstable, most of all where that element is among its competing phases.", "In our tests r²SCAN made most magnetic metals' net moments too large, a few by over half. A weak moment can be several times too large, and even a large one may not be real."], "caution": "Some of these results are doubtful; see the notes after them.", "values": {"magnetic_order": "ferromagnetic", "kind_of_order_is_decided_in_this_method": false, "net_moment_μB_per_formula_unit": 1.61, "magnetisation_T": 0.12, "site_moments_μB": {"Sc": -0.12, "Co": 0.51}, "spin_polarisation_at_fermi_level_percent": -4, "with_spin_orbit": {"sizes_of_spin_moments_μB": {"Co": 0.49}, "net_spin_moment_μB_per_formula_unit": 1.55}, "without_it_on_the_same_k_points": {"sizes_of_spin_moments_μB": {"Co": 0.5}, "net_spin_moment_μB_per_formula_unit": 1.57}, "list_of_orders": [{"order": "parallel spins", "energy_meV_per_magnetic_atom": 0}, {"order": "spins opposed in none of the Co–Co pairs at 2.54 Å, half at 2.74 Å and none at 4.40 Å (0.7 μB on Co)", "energy_meV_per_magnetic_atom": 2.8}, {"order": "spins opposed in none of the Co–Co pairs at 2.54 Å, half at 2.74 Å and all at 4.40 Å (0.7 μB on Co)", "energy_meV_per_magnetic_atom": 3.3}, {"order": "spins opposed in all of the Co–Co pairs at 2.54 Å, none at 2.74 Å and all at 4.40 Å (0.6 μB on Co)", "energy_meV_per_magnetic_atom": 4.5}]}, "structure": {"cell": {"a": 3.776, "b": 6.427, "c": 12.529}, "sites": [["Sc", "2a", 0, 0, 0], ["Hf", "4j", 0.5, 0, 0.372], ["Co", "8l", 0, 0.3023, 0.3245], ["Si", "4h", 0, 0.1911, 0.5], ["Si", "4i", 0, 0, 0.2175]], "relaxed_in": "r²SCAN", "starting_structure": "a calculated one from the Open Quantum Materials Database"}, "ground_state": {"method": "r²SCAN", "program": "dft", "energy_above_hull_meV_per_atom": 25}, "notes_on_the_results": {"notes": ["By their coarse meshes of k-points, the list's energies can be several meV off.", "The polarisation is averaged over about 0.1 eV, and is negative since it favours the minority spin.", "The magnetic order is undecided, since the lowest states are too close to rank with confidence. One of them has opposed spins and no net moment, and the values are for another.", "This is the lowest state found from 19 collinear starts. The list's distances and energies, per Co, are from rougher runs with fewer k-points, on the structure relaxed from parallel spins. With the two compared states relaxed and with the full k-points, the best other state lies 2.0 meV per Co higher. The list leaves out further states, from +6.9 up."]}}